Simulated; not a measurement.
{"formula": "Rb2TlNpF8", "space_group": "I-4m2", "property": "electric field gradients and quadrupole couplings", "method": {"name": "r²SCAN+U (U = 1 eV on Np)", "program": "dft", "known_error": "In our tests on 74 crystals, none a known magnet or with a U, 83 quadrupole couplings lay typically 10% from the measured ones, but small ones can be far off, and in four salts with nearly degenerate d orbitals Fe's Mössbauer splittings were mostly 1.6 to 3 times too large."}, "notes": ["The gradients are for atoms at rest. Vzz is the tensor's principal value of largest size. A coupling is the size of eQVzz/h, for the isotope's tabulated quadrupole moment Q (Stone, IAEA, INDC(NDS)-0833, 2021). A site's number counts its element's sites in the structure's order.", "Spin–orbit coupling is left out, which can move the gradients at and beside Tl and Np. In our tests it moved some heavy elements' by next to nothing, and Bi's in Bi₂Se₃ by over half.", "We haven't compared a gradient at Tl with measurement, so the known error doesn't cover it.", "The gradients are those of the magnetic state, whose order, uneven filling of the orbitals or slight distortion can give a site a gradient or an asymmetry that the structure's symmetry forbids. Where it makes a site's atoms differ, the largest is given. An NQR line leaves out the hyperfine field of that order, which would split it.", "The remaining notes are on the crystal's structure and ground state.", "The ground state's moments on neptunium are the spins alone, without the orbital moments that spin–orbit coupling brings. The real moments on neptunium, and their order, may be quite different, or they may vanish.", "r²SCAN+U can choose the wrong magnetic order, or give one to a crystal that really has none."], "caution": "The crystal's structure or ground state is in some doubt; see the notes after the results.", "structure": {"cell": {"a": 6.163, "c": 12.03}, "sites": [["Rb", "2a", 0, 0, 0], ["Rb", "2c", 0, 0.5, 0.25], ["Tl", "2b", 0, 0, 0.5], ["Np", "2d", 0, 0.5, 0.75], ["F", "16j", 0.2056, 0.2936, 0.6452]], "relaxed_in": "r²SCAN+U (U = 1 eV on Np)", "starting_structure": "a calculated one from the Alexandria database"}, "values": {"sites": {"Rb1": {"Vzz_1e21_V_per_m2": -2.14, "asymmetry": 0.0, "Vzz_axis": "along c", "isotope": "87Rb", "quadrupole_coupling_size_MHz": 6.89, "highest_NQR_line_MHz": 3.45}, "Rb2": {"Vzz_1e21_V_per_m2": 6.31, "asymmetry": 0.0, "Vzz_axis": "along c", "isotope": "87Rb", "quadrupole_coupling_size_MHz": 20.4, "highest_NQR_line_MHz": 10.2}, "Tl": {"Vzz_1e21_V_per_m2": -3.02, "asymmetry": 0.0}, "Np": {"Vzz_1e21_V_per_m2": null}, "F": {"Vzz_1e21_V_per_m2": 6.85, "asymmetry": 0.3}}}, "ground_state": {"method": "r²SCAN+U", "program": "dft", "energy_above_hull_meV_per_atom": 61, "magnetic_order": "ferromagnetic", "kind_of_order_is_decided_in_this_method": false}, "notes_on_the_results": {"notes": ["In 10²¹ V/m², Vzz comes out as −19.4 (asymmetry 0.00) at Np. That isn't given as a value, since the f shell may be partly filled, and this calculation can't be relied on for which of its orbitals are filled.", "The remaining notes are on the crystal's structure and ground state.", "The magnetic order is undecided, since the lowest states are too close to rank with confidence.", "The gap depends on the order: in r²SCAN+U and on the same k-points, another state, with opposed spins and no net moment, has a gap that is 0.10 eV wider.", "The electrons with a U may settle in several states, and this is the lowest that a search found in this cell."]}, "run_times": {"this_property": ["r²SCAN+U single point with electric field gradients (12 atoms, 200 k-points, spin-polarised): 74 s on 4 vCPUs (Intel Xeon)."]}}